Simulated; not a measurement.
{"formula": "Li3PO4", "space_group": "Pnma", "property": "surface energy and band edges", "of": {"face": "(1 0 0)", "termination": "Li2O2, with PO at 0.76 Å beneath it as cut"}, "method": {"name": "r²SCAN on a slab, with HSE06 for the band edges that are marked so", "program": "dft", "known_error": "In our tests on ten faces, ionisation energies were on average 0.4 eV off in HSE06 and 0.8 in r²SCAN, and up to 1.1 and 1.7 too low (MgO), and seven faces' affinities 0.3 and 0.4 eV off on average, and up to 0.9 and 1.2; the surface energy is untested."}, "notes": ["The band edges are the crystal's own, and leave out the face's states in the gap.", "The cut breaks 13.4 Li–O (1.93 Å) bonds per nm², for the two new faces together.", "The slab is bare and stoichiometric. A learned potential (PET-OMat) chose its cut and starting positions, from which r²SCAN relaxed it, with its middle held. A reconstruction may have been missed.", "The remaining notes are on the crystal's structure and ground state.", "The gap in r²SCAN is typically 20 to 30% too narrow, by our tests."], "caution": "Some of these results are doubtful; see the notes after them.", "values": {"surface_energy_J_per_m2": 0.59, "ionisation_energy_eV": 6.55, "electron_affinity_eV": -0.15, "ionisation_energy_hse06_eV": 7.4, "electron_affinity_hse06_eV": -0.47, "filled_surface_states_above_valence_top_eV": 0.29, "tensile_surface_stress_averaged_over_directions_N_per_m": -0.1, "outer_atoms_move_out_from_slab_middle_A": {"O": -0.04, "Li": -0.17}}, "structure": {"cell": {"a": 10.444, "b": 6.092, "c": 4.906}, "sites": [["Li", "4c", 0.076, 0.25, 0.2024], ["Li", "8d", 0.1639, 0.5018, 0.8033], ["P", "4c", 0.4118, 0.25, 0.8089], ["O", "4c", 0.051, 0.25, 0.7951], ["O", "4c", 0.4109, 0.25, 0.1241], ["O", "8d", 0.1586, 0.5428, 0.2053]], "relaxed_in": "r²SCAN", "starting_structure": "a measured one from the Crystallography Open Database", "slab": {"atoms": 64, "thickness_A": 20.9, "surface_cell": {"a": 4.91, "b": 6.09, "gamma": 90.0}}}, "ground_state": {"method": "r²SCAN", "program": "dft", "energy_above_hull_meV_per_atom": 0, "magnetic_order": "none"}, "notes_on_the_results": {"notes": ["The slab's lowest empty level lies 0.7 eV below the crystal's conduction band. It isn't counted as a state of the face, since it is bound by under 0.7 eV, if at all, and so probably spreads into the vacuum.", "The gap is wider than any in our tests, so the band edges may be off by more than in those."]}, "run_times": {"this_property": ["The learned potential PET-OMat, first guess at the structure, which DFT may not use (32 atoms): 9 s on 4 vCPUs (AMD EPYC).", "The learned potential PET-OMat, screening and relaxations of candidate slabs, 4 runs: from 81 s (at most 128 atoms, 1 face) to 14 min (at most 128 atoms, 13 faces) on 16 vCPUs (AMD EPYC), summing to 25 min.", "r²SCAN relaxation in a fixed cell, 6 runs (cell with vacuum): from 8 s (32 atoms, 12 k-points, 5 steps) to 52 s (96 atoms, 4 k-points, 5 steps) on 16 vCPUs, summing to 2.9 min.", "r²SCAN single point, 7 runs (cell with vacuum): from 11 s (64 atoms, 20 k-points) to 34 s (192 atoms, 5 k-points) on 16 vCPUs, summing to 2.8 min.", "r²SCAN single point, 5 runs (32 atoms): from 19 s (60 k-points) to 38 s (20 k-points, cell with vacuum) on 4 vCPUs (Intel Xeon), summing to 2.3 min.", "r²SCAN single point with band energies, 3 runs (cell with vacuum): from 49 s (64 atoms, 20 k-points, bands at 22 k-points) to 4.2 min (192 atoms, 5 k-points, bands at 13 k-points) on 16 vCPUs (Intel Xeon), summing to 9.0 min.", "r²SCAN single point with band energies, 2 runs (32 atoms, bands at 1 k-point): 16 s (18 k-points) and 19 s (30 k-points) on 4 vCPUs (Intel Xeon).", "HSE06 single point with band energies (32 atoms, 18 k-points, bands at 2 k-points): 17 s on 16 vCPUs (AMD EPYC).", "HSE06 single point, 3 runs (cell with vacuum): from 12 s (32 atoms, 6 k-points) to 1.7 min (96 atoms, 3 k-points) on 16 vCPUs, summing to 3.5 min.", "Together these used 12 vCPU-hours.", "These runs were for 3 cuts of its faces together."]}}